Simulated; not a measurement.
{"formula": "PuPO4", "space_group": "P2_1/c", "property": "band gap", "method": {"name": "HSE06, without phonons or spin–orbit coupling", "program": "dft", "known_error": "We have no test on such magnets, and in our tests on four magnetic dioxides of actinides HSE06 missed the measured gap by 0.3 eV on average."}, "notes": ["The least direct gap is taken within one spin.", "HSE06's band edges were sought on its k-mesh, at points where the ground state's bands lie at or near their edges, and where its own levels pointed to a narrower gap. So a place that symmetry doesn't fix is usually taken from those bands, and is only rough.", "Spin–orbit coupling, which is left out, splits a partly filled f shell, and may change this gap markedly.", "Coordinates of k are in the reciprocal axes of the conventional cell.", "The remaining notes are on the crystal's structure and ground state.", "A partly filled 5f shell has several states in r²SCAN, and a calculation can end in one that is up to 0.1 eV per atom above the lowest, with another gap and another ranking of the magnetic orders.", "r²SCAN puts the filled 5f levels of plutonium too high and the empty ones too low, so the real gap may be much wider than r²SCAN's, as it was by 1.5 to 2 eV in our tests of three dioxides.", "r²SCAN can choose the wrong magnetic order, or give one to a crystal that really has none."], "caution": "The crystal's structure or ground state is in some doubt; see the notes after the results.", "structure": {"cell": {"a": 6.428, "b": 7.023, "c": 8.133, "beta": 126.36}, "sites": [["Pu", "4e", 0.1838, 0.1658, 0.2864], ["P", "4e", 0.3051, 0.6655, 0.1909], ["O", "4e", 0.1117, 0.6669, 0.6117], ["O", "4e", 0.1925, 0.509, 0.2495], ["O", "4e", 0.3306, 0.6062, 0.0212], ["O", "4e", 0.4174, 0.2189, 0.1315]], "relaxed_in": "r²SCAN", "starting_structure": "a calculated one from the Materials Project"}, "values": {"band_gap_eV": 3.49, "gap_type": "indirect, but nearly direct", "valence_top_at": "Γ", "conduction_bottom_at": "near k = (0, 0.38, 0)", "least_direct_gap_eV": 3.51, "least_direct_gap_at": "Γ", "band_gap_with_spin_orbit_eV": null}, "ground_state": {"method": "r²SCAN", "program": "dft", "energy_above_hull_meV_per_atom": 0, "band_gap_eV": 0.93, "band_gap_with_spin_orbit_eV": 0.76, "magnetic_order": "ferromagnetic", "kind_of_order_is_decided_in_this_method": false}, "notes_on_the_results": {"notes": ["Both edges belong to the majority spin.", "HSE06 with spin–orbit coupling isn't set up here for magnets. The change that the coupling makes in r²SCAN would leave a gap of 3.32 eV, but what it does to this partly filled shell there needn't hold in HSE06.", "The remaining notes are on the crystal's structure and ground state.", "The ground state's moments on plutonium are the spins alone, without the orbital moments that spin–orbit coupling brings. The real moments on plutonium, and their order, may be quite different, or they may vanish.", "The magnetic order is undecided, since the lowest states are too close to rank with confidence."]}, "run_times": {"this_property": ["HSE06 single point with band energies, 2 runs (24 atoms, 24 k-points, bands at 8 k-points, spin-polarised): 8.6 to 10 min each on 16 vCPUs (AMD EPYC).", "PBEsol+U single point, 2 runs (24 atoms, 8 k-points, spin-polarised): 18 to 39 s each on 4 vCPUs (AMD EPYC).", "PBEsol+U search for the lowest filling of the orbitals (24 atoms, 8 k-points, spin-polarised, light settings): 1.8 min on 4 vCPUs (AMD EPYC).", "Together these used 5.2 vCPU-hours."]}}